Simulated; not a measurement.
{"formula": "NbCrNi6", "space_group": "Pmm2", "property": "altermagnetism and spin splitting", "method": {"name": "r²SCAN", "program": "dft", "known_error": "Its classing of a given order agreed with a second analysis for all 137 antiferromagnets in our tests, so it is as sure as the calculated order and structure."}, "notes": ["The remaining notes are on the crystal's structure and ground state.", "r²SCAN puts the magnetic metals Cr, Fe and Co too low in energy beside many of their compounds, so one that has been made can seem unstable, most of all where that element is among its competing phases.", "r²SCAN can give a metal moments that are too large, or that the real one lacks, and can choose the wrong order."], "structure": {"cell": {"a": 4.125, "b": 5.048, "c": 4.425}, "sites": [["Nb", "1a", 0, 0, 0], ["Cr", "1d", 0.5, 0.5, 0.3108], ["Ni", "1b", 0, 0.5, 0.9907], ["Ni", "1c", 0.5, 0, 0.348], ["Ni", "2g", 0, 0.2567, 0.4941], ["Ni", "2h", 0.5, 0.2593, 0.8164]], "relaxed_in": "r²SCAN", "starting_structure": "a guess, made by putting other elements into another crystal's structure, and relaxing or resizing it with learned potentials"}, "values": {"is_altermagnet": false, "largest_spin_moment_within_a_sphere_μB": 2.53}, "ground_state": {"method": "r²SCAN", "program": "dft", "energy_above_hull_meV_per_atom": 23, "magnetic_order": "antiferromagnetic"}, "notes_on_the_results": {"notes": ["In the calculated order, spins are opposed in all of the Cr–Cr pairs at 4.13 Å and in all at 4.43 Å. The real crystal's pattern can be another.", "It isn't an altermagnet, since a translation takes one spin's atoms to the other's, which makes the two spins' bands the same at every k-point. None of the orders that were searched is one."]}}